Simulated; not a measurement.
{"formula": "Ac2ZnCoO6", "space_group": "R-3", "property": "effective masses", "method": {"name": "r²SCAN+U without spin–orbit coupling or phonons, as the bare bands' conductivity masses, averaged over each edge's carriers at 300 K", "program": "The DFT code and BoltzTraP2 26.3.1", "known_error": "We have no test on magnets, whose masses depend strongly on the functional and the U."}, "notes": ["A carrier's mass is the harmonic mean over directions.", "The distance to the next band is the least at one k-point, among the states within 0.1 eV of the edge.", "The masses are averaged over magnetic domains.", "Spin–orbit coupling on its heavy atoms can change the masses markedly.", "The moments are held in their order, which a real crystal may have lost at 300 K. Another order, even of nearly the same energy, can halve or double a heavy mass.", "These masses can depend strongly on the U, and with the same U two codes differed by a quarter in one of our tests. Real carriers in such a crystal may hop as small polarons, which are left out.", "The remaining notes are on the crystal's structure and ground state.", "In our tests on oxides, the gap in r²SCAN with a U missed measured ones by 0.5 eV on average, and was about as often too wide as too narrow.", "r²SCAN+U can choose the wrong magnetic order, or give one to a crystal that really has none."], "caution": "Some of these results are doubtful; see the notes after them.", "structure": {"cell": {"a": 5.56, "c": 13.559}, "sites": [["Zn", "3a", 0, 0, 0], ["Co", "3b", 0, 0, 0.5], ["Ac", "6c", 0, 0, 0.25], ["O", "18f", 0.0133, 0.4857, 0.247]], "relaxed_in": "r²SCAN+U (U = 2.3 eV on Co)", "starting_structure": "a guess, made by putting other elements into another crystal's structure, and relaxing or resizing it with learned potentials"}, "values": {"electron_mass_mₑ": 0.75, "electron_masses_by_direction_mₑ": {"in the ab plane": 0.77, "along c": 0.71}, "electron_density_of_states_mass_mₑ": 0.74, "effective_density_of_conduction_states_at_300_K_per_cm3": 1.6e+19, "distance_to_the_next_conduction_band_of_its_spin_eV": 0.5, "hole_mass_mₑ": 1.2, "hole_masses_by_direction_mₑ": {"in the ab plane": 1.3, "along c": 1.1}, "hole_density_of_states_mass_mₑ": 6.5, "effective_density_of_valence_states_at_300_K_per_cm3": 4.1e+20, "distance_to_the_next_valence_band_of_its_spin_eV": 0.0}, "ground_state": {"method": "r²SCAN+U", "program": "dft", "energy_above_hull_meV_per_atom": 0, "magnetic_order": "antiferromagnetic"}, "notes_on_the_results": {"notes": ["The gap of these bands, 1.13 eV, is well under HSE06's, 2.00, but HSE06 can overstate the gaps of such compounds, so either may be the nearer.", "The magnetic cell is twice as large as the crystal's primitive cell. That folds the bands, so the next band can be the same one, brought from another wavevector."]}, "run_times": {"this_property": ["r²SCAN+U single point with band energies, 6 runs (20 atoms, 162 k-points, spin-polarised): from 47 s (bands at 1 k-point) to 1.9 min (bands at 320 k-points) on 16 vCPUs (AMD EPYC), summing to 8.6 min.", "BoltzTraP2, band interpolation and Boltzmann transport (20 atoms, 20 bands, 646 irreducible k-points): 11 s on 4 vCPUs (AMD EPYC).", "Together these used 2.3 vCPU-hours."]}}